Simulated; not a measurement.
{"formula": "K2NaFeCl6", "space_group": "Fm-3m", "property": "band gap", "method": {"name": "HSE06, without phonons or spin–orbit coupling", "program": "dft", "known_error": "In our tests on 44 magnetic insulators of 3d metals, HSE06 missed the measured gap, mostly an edge of absorption, by 0.7 eV on average, and was usually too wide."}, "notes": ["Whether the gap is direct is judged in the zone of the magnetic cell, which is twice as large as the crystal's primitive cell and folds its bands.", "Excitations within a partly filled d shell can absorb light far below this gap.", "The remaining notes are on the crystal's structure and ground state.", "r²SCAN+U+rVV10 can choose the wrong magnetic order, or give one to a crystal that really has none."], "values": {"band_gap_eV": 3.05, "gap_type": "direct", "least_direct_gap_eV": 3.05, "sizes_of_the_largest_moments_within_atomic_spheres_μB": {"Fe": 4.12}}, "structure": {"cell": {"a": 10.039}, "sites": [["K", "8c", 0.25, 0.25, 0.25], ["Na", "4a", 0, 0, 0], ["Fe", "4b", 0.5, 0.5, 0.5], ["Cl", "24e", 0.2633, 0, 0]], "relaxed_in": "r²SCAN+U+rVV10 (U = 2.5 eV on Fe)", "starting_structure": "a calculated one from the Open Quantum Materials Database"}, "ground_state": {"method": "r²SCAN+U+rVV10", "program": "dft", "energy_above_hull_meV_per_atom": 7, "band_gap_eV": 2.28, "magnetic_order": "antiferromagnetic"}, "run_times": {"this_property": ["HSE06 single point with band energies (20 atoms, 18 k-points, bands at 5 k-points, spin-polarised): 36 s on 16 vCPUs (Intel Xeon)."]}}